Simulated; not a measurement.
{"formula": "CaFeO2", "space_group": "P-42_1m", "property": "infrared spectrum", "method": {"name": "r²SCAN+U (U = 2.5 eV on Fe), from the harmonic vibrations at Γ and the Born charges, with those charges from Berry phases, and with the electronic permittivity in HSE06", "program": "dft", "known_error": "In our tests of r²SCAN on 200 measured infrared and Raman lines of 41 crystals, half of the frequencies were within 1.6% and nine in ten within 7%, soft ones worst, but no intensity was compared with a measurement; none of those tests was on a magnet."}, "notes": ["In our tests HSE06's electronic permittivity was 5% below the measured one in MnO, and 7 to 25% below PBEsol+U's in four oxides.", "By symmetry, the optical modes are 3A1 + 2B1, seen in Raman spectra alone; 3B2 + 6E, seen in both Raman and infrared spectra; and A2, seen in neither.", "Only a few kinds of bond are examined in naming a mode's motion, so it may also stretch others.", "The lines are at their harmonic, transverse frequencies. Stability away from Γ wasn't calculated. Intensities are areas, averaged over directions and for a mole of the formula as it's written. A relative one has the largest as 100, and is null where symmetry forbids the line. Brackets give the direction of the field that is absorbed. Only the main shares of the kinetic energy are given.", "The remaining notes are on the crystal's structure and ground state.", "In our tests on oxides, the gap in r²SCAN with a U missed measured ones by 0.5 eV on average, and was about as often too wide as too narrow.", "r²SCAN+U can choose the wrong magnetic order, or give one to a crystal that really has none."], "caution": "The crystal's structure or ground state is in some doubt; see the notes after the results.", "values": {"infrared_active_lines": 9, "strongest_line_cm-1": 328, "its_intensity_km_per_mol": 1351, "total_intensity_km_per_mol": 2721, "highest_polar_longitudinal_frequency_cm-1": 666, "lines": [{"frequency_cm-1": 124, "symmetry": "A1", "relative_intensity": null, "raman_active": true, "kinetic_energy": "Ca 77%, O 23%"}, {"frequency_cm-1": 137, "symmetry": "E (⊥ c)", "relative_intensity": 0, "raman_active": true, "kinetic_energy": "Ca 44%, Fe 29%, O 27%"}, {"frequency_cm-1": 172, "symmetry": "B1", "relative_intensity": null, "raman_active": true, "kinetic_energy": "Fe 100%"}, {"frequency_cm-1": 205, "symmetry": "B2 (∥ c)", "relative_intensity": 6, "raman_active": true, "kinetic_energy": "Ca 60%, Fe 40%"}, {"frequency_cm-1": 231, "symmetry": "A1", "relative_intensity": null, "raman_active": true, "kinetic_energy": "O 98%"}, {"frequency_cm-1": 234, "symmetry": "E (⊥ c)", "relative_intensity": 1, "raman_active": true, "kinetic_energy": "Ca 56%, Fe 40%"}, {"frequency_cm-1": 253, "symmetry": "E (⊥ c)", "relative_intensity": 5, "raman_active": true, "kinetic_energy": "O 73%"}, {"frequency_cm-1": 275, "symmetry": "B2 (∥ c)", "relative_intensity": 32, "raman_active": true, "kinetic_energy": "O 75%, Fe 16%"}, {"frequency_cm-1": 298, "symmetry": "A1", "relative_intensity": null, "raman_active": true, "kinetic_energy": "O 79%, Ca 21%"}, {"frequency_cm-1": 328, "symmetry": "E (⊥ c)", "relative_intensity": 100, "raman_active": true, "kinetic_energy": "O 75%, Fe 17%"}, {"frequency_cm-1": 351, "symmetry": "E (⊥ c)", "relative_intensity": 6, "raman_active": true, "kinetic_energy": "Fe 51%, Ca 46%"}, {"frequency_cm-1": 373, "symmetry": "B1", "relative_intensity": null, "raman_active": true, "kinetic_energy": "O 100%", "motion": "stretches Fe–O"}, {"frequency_cm-1": 500, "symmetry": "B2 (∥ c)", "relative_intensity": 0, "raman_active": true, "kinetic_energy": "O 100%"}, {"frequency_cm-1": 531, "symmetry": "E (⊥ c)", "relative_intensity": 51, "raman_active": true, "kinetic_energy": "O 92%", "motion": "stretches Fe–O"}, {"frequency_cm-1": 645, "symmetry": "A2", "relative_intensity": null, "raman_active": false, "kinetic_energy": "O 100%", "motion": "stretches Fe–O"}]}, "structure": {"cell": {"a": 5.507, "c": 3.379}, "sites": [["Ca", "2c", 0, 0.5, 0.4164], ["Fe", "2a", 0, 0, 0], ["O", "4e", 0.222, 0.722, 0.8883]], "relaxed_in": "r²SCAN+U (U = 2.5 eV on Fe)", "starting_structure": "a calculated one from the Materials Project"}, "ground_state": {"method": "r²SCAN+U", "program": "dft", "energy_above_hull_meV_per_atom": 35, "magnetic_order": "antiferromagnetic"}, "notes_on_the_results": {"notes": ["The Born charges, as means over directions and each element's atoms, are 2.40 for Ca, 2.14 for Fe and −2.27 for O. A line's dipole needn't follow from the mean Born charges, since their principal values run from 0.68 to 2.87 for Fe and from −3.02 to −1.66 for O.", "The remaining notes are on the crystal's structure and ground state.", "The lowest calculated mixture of competing phases rests on the fitted energy of Fe, with which that metal's compounds are usually off by 0.1 eV for each of its atoms, and seldom by over 0.3. Alloys and other metal-rich compounds of Fe are left out in r²SCAN+U, and one of them might lower the mixture."]}, "run_times": {"this_property": ["r²SCAN+U finite-difference Γ-point phonons with their ground state (16 atoms, 72 k-points, spin-polarised): 8.0 min on 16 vCPUs (AMD EPYC).", "r²SCAN+U single point with Berry-phase polarisation (16 atoms, 180 k-points, spin-polarised): 73 s on 4 vCPUs (AMD EPYC).", "r²SCAN+U single point with Berry-phase polarisation, 9 runs (16 atoms, 180 k-points, spin-polarised): 80 s to 2.8 min each on 16 vCPUs (AMD EPYC), summing to 18 min.", "HSE06 single point (16 atoms, 36 k-points, spin-polarised): 1.9 min on 16 vCPUs (AMD EPYC).", "HSE06 DFPT permittivity and Born charges with their ground state (16 atoms, 36 k-points, 144-point k-mesh for the field's response in a reduced basis, 18-point k-mesh for the exact exchange in that response, spin-polarised): 50 min on 32 vCPUs (AMD EPYC).", "Together these used 34 vCPU-hours."]}}